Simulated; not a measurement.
{"formula": "TaMnIrPt", "space_group": "Pmmm", "property": "relaxed structure and formation energy", "method": {"name": "r²SCAN", "program": "dft", "known_error": "On magnetic metals in our tests, it missed measured formation enthalpies by 0.08 eV per atom and volumes by 2% on average. Its competing phases and elements may have used any of our builds. Put on one zero, their energies agreed within 0.13 meV per atom in nine of ten, but about one magnetic run in fifty ended in another state."}, "notes": ["A learned potential took the relaxation's first steps, and DFT finished it. No distortion of lower symmetry was looked for, except any that an order of spins or orbitals brings, so the crystal may be unstable against one.", "The values with spin–orbit coupling rest on a further run, with no atom moved and the spins started along c. All the others leave it out.", "The hull is built from a list of measured and predicted phases of these elements, in the same method. Most of those were relaxed by a learned potential and then loosely by DFT, which in a few left the potential's cell as it was.", "In our tests the cohesive energies of 22 transition metals missed by 0.4 eV per atom on average, and a compound carries its elements' errors in proportion.", "The states at the Fermi level are averaged over about 0.1 eV.", "Our list of phases has no other structure of this formula, so none was compared.", "r²SCAN can give a metal moments that are too large, or that the real one lacks, and can choose the wrong order."], "structure": {"cell": {"a": 3.879, "b": 3.816, "c": 4.036}, "sites": [["Ta", "1a", 0, 0, 0], ["Mn", "1d", 0.5, 0, 0.5], ["Ir", "1f", 0.5, 0.5, 0], ["Pt", "1g", 0, 0.5, 0.5]], "relaxed_in": "r²SCAN", "before_relaxation": {"source": "a calculated one from the Alexandria database", "space_group": "Pmmm", "cell": {"a": 3.87, "b": 3.884, "c": 3.968}, "sites": [["Ta", "1a", 0, 0, 0], ["Mn", "1d", 0.5, 0, 0.5], ["Ir", "1f", 0.5, 0.5, 0], ["Pt", "1g", 0, 0.5, 0.5]]}}, "values": {"formation_energy_eV_per_atom": -0.615, "energy_above_hull_meV_per_atom": 91, "cohesive_energy_eV_per_atom": 6.61, "band_gap_eV": 0.0, "states_at_fermi_level_per_eV_per_atom": 0.5, "unenhanced_sommerfeld_coefficient_mJ_per_K2_per_mol_of_atoms": 1.19, "density_g_per_cm3": 17.32, "volume_Å3_per_atom": 14.93, "magnetic_order": "ferromagnetic", "kind_of_order_is_decided_in_this_method": true, "net_moment_μB_per_formula_unit": 2.87, "formation_energy_with_spin_orbit_eV_per_atom": -0.612, "band_gap_with_spin_orbit_eV": 0.0, "states_at_fermi_level_with_spin_orbit_per_eV_per_atom": 0.52, "dimensions_of_bonding": 3, "is_polar": false, "nearest_neighbours_Å": {"Mn–Pt": 2.72, "Ta–Ir": 2.72}, "neighbours": {"Ta": "4 Ir at 2.72 Å, 4 Pt at 2.78 Å and 4 Mn at 2.80 Å [cuboctahedron]", "Mn": "4 Pt at 2.72 Å, 4 Ir at 2.78 Å and 4 Ta at 2.80 Å [cuboctahedron]", "Ir": "4 Ta at 2.72 Å, 4 Mn at 2.78 Å and 4 Pt at 2.80 Å [cuboctahedron]", "Pt": "4 Mn at 2.72 Å, 4 Ta at 2.78 Å and 4 Ir at 2.80 Å [cuboctahedron]"}, "shortest_distances_of_other_pairs_Å": {"Ta–Ta": 3.82, "Mn–Mn": 3.82, "Ir–Ir": 3.82, "Pt–Pt": 3.82}, "lowest_mixture_of_other_formulas": [{"formula": "TaIr", "space_group": "Cmcm", "share_of_atoms": 0.5, "formation_energy_eV_per_atom": -0.652, "structure_is_by_analogy": true}, {"formula": "MnPt", "space_group": "P4/mmm", "share_of_atoms": 0.5, "formation_energy_eV_per_atom": -0.76, "structure_is_from": "the Materials Project"}], "energy_above_that_mixture_meV_per_atom": 91}, "notes_on_the_results": {"notes": ["The formation energy is relative to bcc Ta, antiferromagnetic δ-Mn (lower in r²SCAN than its usual form), fcc Ir and fcc Pt.", "The TaIr in the mixture lies 11 meV per atom below a measured form, which is in space group Pmma (COD 1523600)."]}, "run_times": {"relaxation_and_ground_state": ["The learned potential PET-OMat, first guess at the structure, which DFT may not use (4 atoms): 9 s on 4 vCPUs (AMD EPYC).", "r²SCAN single point, 2 runs (4 atoms, spin-polarised): 11 s (150 k-points) and 23 s (686 k-points, light settings) on 4 vCPUs (AMD EPYC).", "r²SCAN relaxation, 5 runs (spin-polarised): from 12 s (4 atoms, 640 k-points, 5 steps) to 26 s (4 atoms, 3,456 k-points, 5 steps) on 16 vCPUs (AMD EPYC), summing to 94 s.", "r²SCAN single point, 14 runs (spin-polarised, light settings): from 9 s (4 atoms, 686 k-points) to 23 s (8 atoms, 350 k-points) on 4 vCPUs (AMD EPYC), summing to 3.6 min.", "r²SCAN single point, 2 runs (spin-polarised): 14 s (8 atoms, 792 k-points) and 16 s (16 atoms, 196 k-points, light settings) on 16 vCPUs (AMD EPYC).", "r²SCAN single point with band energies (4 atoms, 3,456 k-points, bands at 576 k-points, spin-polarised): 15 s on 16 vCPUs (AMD EPYC).", "r²SCAN single point with density of states (4 atoms, 2,662 k-points, spin-polarised): 17 s on 16 vCPUs (AMD EPYC).", "r²SCAN+SOC single point with density of states (4 atoms, 2,662 k-points): 44 s on 16 vCPUs (AMD EPYC).", "Together these used 71 vCPU-minutes."]}}